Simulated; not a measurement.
{"formula": "Cd4ZnSe5", "space_group": "R3m", "property": "point defect", "of": {"defect": "Se on Zn's site"}, "method": {"name": "DD-RSH-CAM supercell at one k-point, with the atoms held where r²SCAN+rVV10 left them after a search in PBEsol, and corrected for its size", "program": "VASP 6.6.1, with our DFT code for the band gap and the permittivities, and pydefect 0.10.1 for the correction"}, "notes": ["Charges from +4 to −2 were calculated, in a supercell of 70 atoms whose images lie 11.2 Å apart. There, at one mean-value k-point, away from Γ, VASP relaxed 27 defect structures with PBEsol, and then, with r²SCAN+rVV10, the best at each charge that the defect held. A relaxation stops, often at its first step in the second functional, once it is predicted to gain under 4 meV more in the first or 8 meV in the second, and that gain is counted. One that runs out of steps may have up to 50 meV left. The size correction (after Kumagai and Oba) uses a static permittivity of 9.7 to 10.1 by axis.", "Only the nearest neighbours are listed, so longer bonds may be left out."], "caution": "Some of these results are doubtful; see the notes after them.", "values": {"host_band_gap_eV": 2.08, "stable_charges": [2, 1, 0, -1], "transition_levels": [{"charges": "+2/+1", "above_valence_band_eV": 0.24, "below_conduction_band_eV": 1.84}, {"charges": "+1/0", "above_valence_band_eV": 0.61, "below_conduction_band_eV": 1.47}, {"charges": "0/-1", "above_valence_band_eV": 2.03, "below_conduction_band_eV": 0.05}]}, "structure": {"cell": {"a": 4.24, "c": 52.336}, "sites": [["Cd", "3a", 0, 0, 0], ["Cd", "3a", 0, 0, 0.1965], ["Cd", "3a", 0, 0, 0.4018], ["Cd", "3a", 0, 0, 0.5983], ["Zn", "3a", 0, 0, 0.7986], ["Se", "3a", 0, 0, 0.0503], ["Se", "3a", 0, 0, 0.2468], ["Se", "3a", 0, 0, 0.4523], ["Se", "3a", 0, 0, 0.6485], ["Se", "3a", 0, 0, 0.8452]], "relaxed_in": "r²SCAN+rVV10", "starting_structure": "a calculated one from the Alexandria database"}, "ground_state": {"method": "r²SCAN+rVV10", "program": "our DFT code", "energy_above_hull_meV_per_atom": 18, "magnetic_order": "none"}, "notes_on_the_results": {"notes": ["VASP then ran DD-RSH-CAM on five of the defect's structures and on the perfect cell, with the atoms held. Those are the states that were stable in r²SCAN or might become so, and the hybrid hasn't tested any other charge. The valence-band top is the perfect cell's highest level, moved by r²SCAN's step from its k-point to the true top, and the gap of 2.1 eV is DD-RSH-CAM's by our DFT code. DD-RSH-CAM's share of exact exchange falls from 100% at short range to 15% at long range, which is the inverse of the crystal's electronic permittivity, and is half way between at 0.4 Å.", "As the Fermi level rises through the gap, the defect's charge goes from +2 to +1, then 0, then −1. (+2/+1) lies 0.24 eV above the valence-band top and 1.84 eV below the conduction-band bottom. (+1/0) lies 0.61 eV above the valence-band top and 1.47 eV below the conduction-band bottom. (0/−1) lies 2.03 eV above the valence-band top and 0.05 eV below the conduction-band bottom.", "Counting from the valence-band top, the study from r²SCAN+rVV10's energies, in HSE06's gap of 1.6 eV, has (+1/0) at 0.29 eV; (0/−1) at 1.48 eV. That puts (+1/0) 1.28 eV and (0/−1) 0.09 eV below HSE06's conduction-band bottom.", "At a charge of +2, it has 4 Se at 2.39 to 2.76 Å, where Zn had 4 Se at 2.44 to 2.54 Å. At a charge of +1, with one unpaired electron and 73% of the atoms' spin on two Se, it has 3 Se at 2.42 to 2.70 Å, where Zn had 4 Se at 2.44 to 2.54 Å (of which 1 Se is now 3.25 Å away), and lies 0.5 Å off the site. At a charge of 0, it has 3 Se at 2.45 to 2.66 Å, where Zn had 4 Se at 2.44 to 2.54 Å (of which 1 Se is now 3.57 Å away), and lies 0.9 Å off the site. At a charge of −1, with one unpaired electron and 66% of the atoms' spin on one Se, it has 3 Se at 2.61 to 2.94 Å, where Zn had 4 Se at 2.44 to 2.54 Å (of which 1 Se is now 3.65 Å away), and lies 1.2 Å off the site.", "At a charge of +2, DD-RSH-CAM leaves a force of 0.8 eV/Å, net of any in the perfect cell, on an atom, so that state might gain up to some tenths of an eV by relaxing.", "That near the valence-band top, and at so high a charge, (+2/+1) may not lie in the gap at all, given the error of the correction for the cell's size.", "The level (0/−1) lies so near the conduction-band bottom that the charge −1 may not be stable.", "The remaining notes are on the crystal's structure and ground state.", "At its size, the gap in r²SCAN+rVV10 is typically 20 to 40% too narrow, by our tests, and can be under half the real one."], "on_the_method": {"known_error": "This sort of defect wasn't checked systematically, but donors' levels deeper than 0.1 eV were 0.4 eV from measured ones on average, and anion vacancies' 0.2 eV."}}, "run_times": {"this_property": ["Our DFT code, r²SCAN DFPT permittivity and Born charges with their ground state (10 atoms, 100 k-points, 675-point k-mesh for the density and further k-points of its own for the field's response): 94 s on 16 vCPUs (AMD EPYC).", "Our DFT code, RPA@r²SCAN dielectric matrix at one q-point with its ground state (10 atoms, 4 k-points, 1,133 empty bands, 150 eV screening cutoff): 37 s on 16 vCPUs (Intel Xeon).", "Our DFT code, DD-RSH-CAM single point (10 atoms, 64 k-points): 98 s on 16 vCPUs (Intel Xeon).", "Our DFT code, r²SCAN single point, 2 runs (10 atoms): 15 s (49 k-points) and 31 s (169 k-points) on 4 vCPUs (AMD EPYC).", "Our DFT code, r²SCAN single point with band energies, 2 runs (10 atoms, 49 k-points): 15 s (bands at 3 k-points) and 25 s (bands at 28 k-points) on 4 vCPUs (AMD EPYC).", "Our DFT code, HSE06 single point (10 atoms, 64 k-points): 83 s on 16 vCPUs (Intel Xeon).", "Our DFT code, r²SCAN single point with band energies (10 atoms, 100 k-points, bands at 4 k-points): 15 s on 4 vCPUs (Intel Xeon 6975P-C).", "Our DFT code, r²SCAN DFPT Γ-point phonons, permittivity and Born charges with their ground state (10 atoms, 100 k-points, 200-point k-mesh for the density and further k-points of its own for the field's response): 6.9 min on 4 vCPUs (Intel Xeon Platinum 8488C).", "pydefect, finite-size charge corrections, 29 runs: 2 to 4 s each on 4 vCPUs, summing to 64 s.", "Its runs, timed or not, include those on the perfect crystal, and the semilocal search for the defect's structures."]}}